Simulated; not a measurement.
{"material": "amorphous Zr₀.₈Tm₀.₂O₁.₉ on GaN", "family": "amorphous insulators on GaN and silicon carbide", "design": {"channel": "GaN", "host": "Zr", "guest": "Tm", "share": 0.2, "nitrogen": 0}, "what": "one cell of amorphous Zr₀.₈Tm₀.₂O₁.₉", "formula": "Tm6Zr24O57", "method": "Quenched from the melt with the learned potential PET-MAD, which also gave the vibrations, and relaxed with its cell in r²SCAN (our DFT code). The gap with vibrations is from one snapshot, so its difference from the gap at rest is noisy. A gap is at Γ. It passes over one filled level for every 20 anions, and up to as many empty ones that are spread over fewer than ten atoms. The optical permittivity is from r²SCAN in VASP.", "check_against_measurements": {"summary": "Barriers for holes were compared with 18 photoemission values from three groups, mostly of simple oxides on GaN. A change of insulator within one group's values was 0.63 eV off, against 1.03 eV for predicting no change, but among the metal oxides alone it was hardly better than predicting no change. Barriers for electrons failed the same check (1.6 eV off, no better than no change), and oxynitrides, the interface's own dipole and the other properties are unchecked.", "properties": {"barrier for holes": {"bar": "missed, with an error in a change of 0.63 eV, where 0.5 was allowed and predicting no change gives 1.03", "least_change_taken_as_resolved": "0.65 eV"}}, "failed": {"barrier for electrons": "an error in a change of 1.63 eV, against a bar of 0.50 and 1.60 for predicting no change"}}, "known_limit": "Against 12 measured cases on GaN and SiC, ten of this method's conduction edges were within about 0.8 eV, as often high as low. MgO's was about 3 eV too low, and that of an oxide of Al and Ti 1.5 eV too high. So a change in the barrier for electrons between insulators was no better than predicting none. Where our DFT code holds a lanthanide's 4f shell in the core, it uses pslibrary's PAW files with an added f projector. That projector was set by agreement with VASP, so a repeat in VASP isn't wholly independent.", "caveats": ["The learned potential treated Tm as Lu. DFT has Tm with its 4f shell in the core, so the edges leave out any 4f levels.", "By our own rule, a cell is partly crystallised if its cations' strongest Bragg peak is over half a perfect crystal's. Glassy ones have 0.15 to 0.4 of it, and some lie between.", "The hybrid's gaps of these glasses can miss those of real films by about 2 eV either way. Silica's is 9.9 eV against a measured 8.9 (Afanas'ev and Stesmans, 2000), and MgO's barriers on GaN are 2.3 eV for holes and 0.1 for electrons, against a measured 1.2 and 2.8 (Supardan and colleagues, 2019)."], "quench_ps": 13.8, "partly_crystallised": true, "density_g_cm3": 6.171, "optical_permittivity_zz": 4.601, "gap_ev": {"r2scan": 4.161, "hse06": 5.258, "dielectric_dependent_pbe0": 5.714, "dielectric_dependent_pbe0_with_vibrations": 5.597}, "cations": {"Tm": {"anions_around": 7.167, "median_bond_angstrom": 2.245}, "Zr": {"anions_around": 6.75, "median_bond_angstrom": 2.136}}, "largest_force_left_ev_angstrom": 0.016, "structure_from_learned_potential": {"lattice_angstrom": [[10.45, 0.0, 0.0], [0.0, 10.45, 0.0], [0.0, 0.0, 10.45]], "sites_fractional": [["O", 0.2669, 0.3401, 0.371], ["O", 0.1509, 0.192, 0.1395], ["Zr", 0.4943, 0.0377, 0.2143], ["Tm", 0.6876, 0.2669, 0.4561], ["O", 0.0506, 0.2079, 0.4283], ["Zr", 0.6874, 0.914, 0.4386], ["Zr", 0.7124, 0.792, 0.771], ["O", 0.9114, 0.8198, 0.8344], ["O", 0.4106, 0.2086, 0.2406], ["O", 0.1046, 0.7086, 0.7088], ["O", 0.0522, 0.9632, 0.6273], ["O", 0.8361, 0.4337, 0.0536], ["O", 0.3214, 0.1189, 0.4827], ["O", 0.7168, 0.7062, 0.9613], ["O", 0.2609, 0.4677, 0.5912], ["Tm", 0.0987, 0.4168, 0.4561], ["O", 0.0824, 0.0217, 0.9212], ["O", 0.4941, 0.0587, 0.7973], ["Zr", 0.4352, 0.9035, 0.9067], ["Zr", 0.0774, 0.3621, 0.0937], ["Zr", 0.4601, 0.2132, 0.9233], ["Tm", 0.431, 0.9922, 0.5957], ["O", 0.2187, 0.7576, 0.1749], ["Zr", 0.9119, 0.6578, 0.9692], ["O", 0.3045, 0.9799, 0.2498], ["O", 0.0041, 0.3856, 0.6478], ["O", 0.4025, 0.6053, 0.3191], ["O", 0.6397, 0.0705, 0.341], ["Zr", 0.6084, 0.6945, 0.1211], ["Zr", 0.3239, 0.7837, 0.3333], ["O", 0.1822, 0.2227, 0.6549], ["Zr", 0.7055, 0.2645, 0.0854], ["O", 0.0659, 0.3352, 0.9021], ["O", 0.8709, 0.1893, 0.02], ["Zr", 0.2613, 0.6229, 0.0254], ["Zr", 0.0023, 0.1485, 0.6075], ["Zr", 0.1231, 0.8788, 0.7891], ["O", 0.8018, 0.1121, 0.5441], ["Zr", 0.8856, 0.004, 0.9543], ["O", 0.2596, 0.4395, 0.119], ["O", 0.2712, 0.5552, 0.8412], ["O", 0.7917, 0.7086, 0.6128], ["O", 0.0061, 0.4204, 0.2651], ["Zr", 0.5714, 0.5894, 0.4234], ["Zr", 0.827, 0.4909, 0.2545], ["O", 0.8652, 0.5464, 0.8106], ["O", 0.5412, 0.1855, 0.5883], ["O", 0.6218, 0.5203, 0.22], ["O", 0.7547, 0.3453, 0.6508], ["O", 0.8886, 0.1423, 0.7743], ["Tm", 0.3131, 0.6646, 0.6657], ["O", 0.3729, 0.3084, 0.7784], ["Zr", 0.8487, 0.5153, 0.6147], ["Zr", 0.1802, 0.9541, 0.0881], ["O", 0.506, 0.3894, 0.4267], ["O", 0.0665, 0.9798, 0.2476], ["O", 0.7981, 0.9523, 0.1254], ["O", 0.8752, 0.87, 0.411], ["O", 0.6374, 0.9308, 0.6235], ["O", 0.9761, 0.5797, 0.4736], ["O", 0.6501, 0.7505, 0.3236], ["Zr", 0.188, 0.3871, 0.7636], ["O", 0.7214, 0.973, 0.8508], ["O", 0.3461, 0.0624, 0.0034], ["O", 0.7534, 0.3023, 0.2646], ["O", 0.0701, 0.5638, 0.0252], ["Zr", 0.6913, 0.1223, 0.7173], ["Tm", 0.0092, 0.7706, 0.5353], ["Tm", 0.8642, 0.3378, 0.8496], ["O", 0.516, 0.3477, 0.059], ["O", 0.8517, 0.6691, 0.1715], ["O", 0.6577, 0.2528, 0.8705], ["O", 0.7446, 0.4867, 0.4413], ["O", 0.4951, 0.6526, 0.5762], ["O", 0.5908, 0.1103, 0.0649], ["O", 0.2565, 0.8193, 0.9448], ["Zr", 0.4244, 0.4091, 0.2232], ["Zr", 0.9198, 0.8565, 0.2215], ["O", 0.5017, 0.8629, 0.1002], ["Zr", 0.3733, 0.2943, 0.5492], ["O", 0.0094, 0.8319, 0.0473], ["Zr", 0.2089, 0.1509, 0.32], ["O", 0.4481, 0.6114, 0.0623], ["O", 0.4718, 0.8962, 0.4133], ["O", 0.3099, 0.8844, 0.7194], ["O", 0.5256, 0.7687, 0.8125], ["O", 0.2125, 0.7578, 0.4785]]}, "structure_after_r2scan": {"lattice_angstrom": [[10.452, -0.282, -0.479], [-0.282, 10.087, -0.129], [-0.479, -0.129, 10.536]], "sites_fractional": [["O", 0.2784, 0.3139, 0.3653], ["O", 0.1271, 0.15, 0.1492], ["Zr", 0.5053, 0.0392, 0.2127], ["Tm", 0.6848, 0.2748, 0.4506], ["O", 0.0433, 0.2134, 0.4372], ["Zr", 0.6861, 0.9089, 0.4557], ["Zr", 0.6945, 0.7761, 0.7737], ["O", 0.9086, 0.817, 0.8435], ["O", 0.5135, 0.2269, 0.2845], ["O", 0.0524, 0.6952, 0.6587], ["O", 0.0318, 0.9614, 0.6181], ["O", 0.8127, 0.4623, 0.0587], ["O", 0.2955, 0.1095, 0.5123], ["O", 0.6995, 0.7059, 0.9609], ["O", 0.2754, 0.4627, 0.5886], ["Tm", 0.1166, 0.424, 0.4353], ["O", 0.0897, 0.011, 0.9126], ["O", 0.4846, 0.0465, 0.7944], ["Zr", 0.4192, 0.8969, 0.9058], ["Zr", 0.0756, 0.333, 0.0848], ["Zr", 0.4668, 0.2129, 0.9165], ["Tm", 0.4155, 0.9669, 0.5934], ["O", 0.2423, 0.7553, 0.1798], ["Zr", 0.8956, 0.6654, 0.9922], ["O", 0.3094, 0.9997, 0.2485], ["O", 0.0307, 0.4076, 0.6226], ["O", 0.3975, 0.5708, 0.3254], ["O", 0.6927, 0.0059, 0.2906], ["Zr", 0.6054, 0.6829, 0.1252], ["Zr", 0.371, 0.769, 0.339], ["O", 0.1492, 0.1957, 0.7057], ["Zr", 0.7297, 0.2429, 0.0917], ["O", 0.0647, 0.3669, 0.892], ["O", 0.9019, 0.2319, 0.0099], ["Zr", 0.2509, 0.6133, 0.0274], ["Zr", 0.9836, 0.1581, 0.6106], ["Zr", 0.0955, 0.8623, 0.774], ["O", 0.7775, 0.095, 0.5366], ["Zr", 0.9006, 0.0197, 0.9431], ["O", 0.2627, 0.4089, 0.0975], ["O", 0.2641, 0.5698, 0.8379], ["O", 0.7315, 0.6855, 0.5978], ["O", 0.019, 0.4155, 0.2433], ["Zr", 0.5929, 0.5907, 0.4435], ["Zr", 0.846, 0.5023, 0.2655], ["O", 0.8548, 0.5676, 0.8066], ["O", 0.5419, 0.1719, 0.5853], ["O", 0.6239, 0.515, 0.2465], ["O", 0.7903, 0.3454, 0.6429], ["O", 0.8821, 0.142, 0.7768], ["Tm", 0.3324, 0.6676, 0.6635], ["O", 0.3807, 0.3101, 0.7641], ["Zr", 0.8854, 0.5443, 0.6108], ["Zr", 0.1825, 0.9448, 0.0903], ["O", 0.5276, 0.4068, 0.4875], ["O", 0.0592, 0.9499, 0.3162], ["O", 0.8242, 0.0453, 0.1108], ["O", 0.853, 0.8407, 0.4119], ["O", 0.6268, 0.9203, 0.6371], ["O", 0.985, 0.59, 0.4234], ["O", 0.5963, 0.7512, 0.3204], ["Zr", 0.1882, 0.386, 0.7581], ["O", 0.7207, 0.964, 0.858], ["O", 0.3482, 0.06, 0.0046], ["O", 0.7797, 0.3022, 0.2702], ["O", 0.0597, 0.5782, 0.0391], ["Zr", 0.6838, 0.1097, 0.7186], ["Tm", 0.0486, 0.7982, 0.4745], ["Tm", 0.8503, 0.36, 0.8482], ["O", 0.5284, 0.3407, 0.0574], ["O", 0.8239, 0.6995, 0.1848], ["O", 0.6623, 0.2494, 0.8693], ["O", 0.7674, 0.4877, 0.445], ["O", 0.4765, 0.7078, 0.5352], ["O", 0.588, 0.1012, 0.0552], ["O", 0.2354, 0.811, 0.9475], ["Zr", 0.4369, 0.407, 0.2121], ["Zr", 0.877, 0.9086, 0.2331], ["O", 0.4989, 0.8502, 0.0919], ["Zr", 0.3879, 0.2937, 0.5572], ["O", 0.9845, 0.8608, 0.0777], ["Zr", 0.1844, 0.124, 0.3445], ["O", 0.4413, 0.5843, 0.0767], ["O", 0.4874, 0.9433, 0.4047], ["O", 0.2871, 0.87, 0.7273], ["O", 0.5007, 0.7532, 0.7998], ["O", 0.2555, 0.7913, 0.4779]]}, "run_times": ["r²SCAN and HSE06 on the channel's crystal in our DFT code (4 atoms): 11 s on 16 vCPUs (Intel Xeon).", "melt, quench and vibrations of the glass with PET-MAD, 6 runs (87 atoms): 1,314 to 1,833 s each on 4 vCPUs (AMD EPYC).", "r²SCAN relaxation of the glass in our DFT code, 6 runs (87 atoms): 133 to 498 s each on 16 vCPUs (AMD EPYC, Intel Xeon).", "levels of the glass in our DFT code, once with HSE06 and twice with dielectric-dependent PBE0, 6 runs (87 atoms): 138 to 390 s each on 16 vCPUs (AMD EPYC, Intel Xeon).", "melt and quench of the insulator on the channel with PET-MAD, 10 runs (293 atoms): 1,322 to 3,260 s each on 16 vCPUs (AMD EPYC).", "r²SCAN relaxation of the stack in our DFT code, 10 runs (383 atoms): 284 to 742 s each on 16 vCPUs (AMD EPYC, Intel Xeon)."]}